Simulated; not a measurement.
{"formula": "SrZnTeO5", "space_group": "C2/c", "property": "elastic stiffness", "method": {"name": "r²SCAN, from the stresses under strains of about 1% with the atoms relaxed, at 0 K", "program": "dft", "known_error": "In our tests of r²SCAN on semiconductors and insulators without moments, the bulk modulus was typically 6% from the measured one (167 crystals), and the shear modulus 4%, mostly too high (57)."}, "notes": ["The constants are the independent ones, in Voigt's notation, with x along a and y in the plane of a and b.", "The values leave out spin–orbit coupling.", "The remaining notes are on the crystal's structure and ground state.", "The gap of an oxide of Zn, Cd, In or tetravalent Sn in r²SCAN is often half the real one."], "values": {"bulk_modulus_GPa": null, "shear_modulus_GPa": null, "young_modulus_GPa": null, "poisson_ratio": null, "elastically_stable": false, "elastic_constants_GPa": {"C11": 139, "C12": 67.9, "C13": 74.5, "C22": 210, "C23": 86.3, "C33": 220, "C44": 3.9, "C55": 68.8, "C66": 23.3, "C15": 60.6, "C25": 20.1, "C35": -4.5, "C46": 37.7}, "density_g_per_cm3": 5.52}, "structure": {"cell": {"a": 6.773, "b": 9.397, "c": 7.418, "beta": 113.18}, "sites": [["Sr", "4e", 0, 0.334, 0.25], ["Zn", "4e", 0, 0.6911, 0.25], ["Te", "4a", 0, 0, 0], ["O", "4e", 0, 0.0655, 0.25], ["O", "8f", 0.094, 0.1902, 0.586], ["O", "8f", 0.206, 0.4464, 0.9222]], "relaxed_in": "r²SCAN", "starting_structure": "a calculated one from the Alexandria database"}, "ground_state": {"method": "r²SCAN", "program": "dft", "energy_above_hull_meV_per_atom": 5, "magnetic_order": "none"}, "notes_on_the_results": {"notes": ["The crystal is mechanically unstable, and has no moduli: a strain in the proportions ε₄ = 1, ε₆ = −0.8 lowers its energy."]}, "run_times": {"this_property": ["r²SCAN relaxation in a fixed cell for the elastic constants, 9 runs (16 atoms, 100 k-points): from 10 s (1 step) to 31 s (6 steps) on 16 vCPUs (AMD EPYC), summing to 3.0 min."]}}